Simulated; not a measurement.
{"material": "amorphous Ga₀.₉Nb₀.₁O₁.₆ on GaN", "family": "amorphous insulators on GaN and silicon carbide", "design": {"channel": "GaN", "host": "Ga", "guest": "Nb", "share": 0.1, "nitrogen": 0}, "what": "one cell of amorphous Ga₀.₉Nb₀.₁O₁.₆", "formula": "Ga41Nb5O74", "method": "Quenched from the melt with the learned potential PET-MAD, which also gave the vibrations, and relaxed with its cell in r²SCAN (our DFT code). The gap with vibrations is from one snapshot, so its difference from the gap at rest is noisy. A gap is at Γ. It passes over one filled level for every 20 anions, and up to as many empty ones that are spread over fewer than ten atoms. The optical permittivity is from r²SCAN in VASP.", "check_against_measurements": {"summary": "Barriers for holes were compared with 18 photoemission values from three groups, mostly of simple oxides on GaN. A change of insulator within one group's values was 0.63 eV off, against 1.03 eV for predicting no change, but among the metal oxides alone it was hardly better than predicting no change. Barriers for electrons failed the same check (1.6 eV off, no better than no change), and oxynitrides, the interface's own dipole and the other properties are unchecked.", "properties": {"barrier for holes": {"bar": "missed, with an error in a change of 0.63 eV, where 0.5 was allowed and predicting no change gives 1.03", "least_change_taken_as_resolved": "0.65 eV"}}, "failed": {"barrier for electrons": "an error in a change of 1.63 eV, against a bar of 0.50 and 1.60 for predicting no change"}}, "known_limit": "Against 12 measured cases on GaN and SiC, ten of this method's conduction edges were within about 0.8 eV, as often high as low. MgO's was about 3 eV too low, and that of an oxide of Al and Ti 1.5 eV too high. So a change in the barrier for electrons between insulators was no better than predicting none.", "caveats": ["By our own rule, a cell is partly crystallised if its cations' strongest Bragg peak is over half a perfect crystal's. Glassy ones have 0.15 to 0.4 of it, and some lie between.", "The hybrid's gaps of these glasses can miss those of real films by about 2 eV either way. Silica's is 9.9 eV against a measured 8.9 (Afanas'ev and Stesmans, 2000), and MgO's barriers on GaN are 2.3 eV for holes and 0.1 for electrons, against a measured 1.2 and 2.8 (Supardan and colleagues, 2019)."], "quench_ps": 14.4, "partly_crystallised": false, "density_g_cm3": 4.791, "optical_permittivity_zz": 3.391, "gap_ev": {"r2scan": 3.087, "hse06": 4.239, "dielectric_dependent_pbe0": 5.435, "dielectric_dependent_pbe0_with_vibrations": 5.139}, "cations": {"Ga": {"anions_around": 4.512, "median_bond_angstrom": 1.884}, "Nb": {"anions_around": 5.8, "median_bond_angstrom": 2.019}}, "largest_force_left_ev_angstrom": 0.028, "structure_from_learned_potential": {"lattice_angstrom": [[11.604, 0.0, 0.0], [0.0, 11.604, 0.0], [0.0, 0.0, 11.604]], "sites_fractional": [["Ga", 0.8436, 0.5056, 0.168], ["O", 0.4654, 0.1016, 0.9162], ["Ga", 0.0168, 0.4154, 0.2984], ["O", 0.3456, 0.0316, 0.5576], ["O", 0.1509, 0.5819, 0.9461], ["O", 0.9646, 0.7279, 0.8909], ["O", 0.3946, 0.5456, 0.9123], ["Ga", 0.6847, 0.7251, 0.1447], ["O", 0.2357, 0.1464, 0.3822], ["Ga", 0.76, 0.0672, 0.6824], ["O", 0.3528, 0.8297, 0.0506], ["Nb", 0.6581, 0.2691, 0.4527], ["O", 0.5377, 0.6753, 0.1045], ["O", 0.5481, 0.9645, 0.0448], ["Ga", 0.2084, 0.1567, 0.9543], ["O", 0.1043, 0.9151, 0.4699], ["O", 0.6036, 0.2067, 0.0965], ["O", 0.431, 0.8839, 0.8002], ["O", 0.2438, 0.4469, 0.0854], ["O", 0.9494, 0.3655, 0.1618], ["O", 0.8798, 0.4868, 0.3296], ["O", 0.9443, 0.9749, 0.8375], ["O", 0.6083, 0.2726, 0.881], ["O", 0.1104, 0.1755, 0.825], ["O", 0.7304, 0.4331, 0.0713], ["Ga", 0.2054, 0.8841, 0.0699], ["Ga", 0.0166, 0.0294, 0.1539], ["O", 0.1907, 0.1935, 0.1097], ["Ga", 0.4198, 0.7846, 0.4414], ["Ga", 0.2209, 0.3062, 0.4272], ["Ga", 0.6073, 0.2964, 0.6991], ["O", 0.0642, 0.3173, 0.4122], ["Ga", 0.7529, 0.6435, 0.8833], ["O", 0.9869, 0.3501, 0.662], ["O", 0.7261, 0.0697, 0.8411], ["O", 0.1206, 0.681, 0.6432], ["Ga", 0.8423, 0.4118, 0.6231], ["Ga", 0.944, 0.7613, 0.0524], ["O", 0.8385, 0.9286, 0.3881], ["O", 0.8329, 0.3001, 0.4998], ["O", 0.961, 0.8456, 0.6321], ["Ga", 0.3493, 0.3837, 0.178], ["Ga", 0.334, 0.4067, 0.6687], ["O", 0.7648, 0.0439, 0.0605], ["Ga", 0.446, 0.248, 0.8525], ["O", 0.7371, 0.384, 0.7364], ["O", 0.2936, 0.6409, 0.202], ["O", 0.165, 0.5362, 0.4872], ["Ga", 0.255, 0.4555, 0.9252], ["O", 0.5711, 0.6645, 0.6947], ["Ga", 0.0273, 0.6054, 0.5343], ["O", 0.211, 0.4158, 0.7682], ["O", 0.9548, 0.5955, 0.0855], ["O", 0.2489, 0.0011, 0.9611], ["Ga", 0.9059, 0.827, 0.781], ["Ga", 0.8646, 0.0787, 0.9364], ["Ga", 0.5454, 0.9584, 0.2136], ["Ga", 0.6265, 0.3468, 0.1592], ["Ga", 0.9688, 0.2828, 0.0318], ["Ga", 0.9733, 0.2334, 0.5429], ["O", 0.4663, 0.8215, 0.2957], ["O", 0.7556, 0.6272, 0.2438], ["Ga", 0.2449, 0.5626, 0.3405], ["Ga", 0.8237, 0.622, 0.3975], ["Ga", 0.0428, 0.0625, 0.7286], ["O", 0.6545, 0.0625, 0.2817], ["O", 0.6763, 0.1756, 0.6083], ["O", 0.1666, 0.969, 0.6935], ["O", 0.6071, 0.383, 0.5441], ["O", 0.5131, 0.8472, 0.5535], ["O", 0.1082, 0.7626, 0.0883], ["O", 0.1619, 0.9825, 0.1905], ["O", 0.7182, 0.7046, 0.4898], ["O", 0.7746, 0.7302, 0.0157], ["O", 0.1081, 0.5404, 0.2572], ["O", 0.3939, 0.01, 0.214], ["O", 0.5179, 0.1883, 0.4385], ["O", 0.2974, 0.4095, 0.3298], ["O", 0.1095, 0.1621, 0.581], ["Ga", 0.266, 0.6404, 0.5752], ["O", 0.4948, 0.4344, 0.1286], ["Nb", 0.6245, 0.1046, 0.9804], ["Ga", 0.1283, 0.8378, 0.6197], ["Ga", 0.9954, 0.5549, 0.929], ["O", 0.6701, 0.3356, 0.307], ["O", 0.9153, 0.1022, 0.2504], ["Nb", 0.6593, 0.7747, 0.6186], ["Nb", 0.2853, 0.1215, 0.2238], ["O", 0.0424, 0.3833, 0.9287], ["O", 0.3104, 0.2833, 0.9227], ["O", 0.9201, 0.8965, 0.1394], ["O", 0.4733, 0.1913, 0.7026], ["O", 0.962, 0.709, 0.4248], ["O", 0.6791, 0.8632, 0.2111], ["O", 0.8822, 0.5493, 0.56], ["O", 0.767, 0.747, 0.7619], ["O", 0.7229, 0.9228, 0.6332], ["Ga", 0.1576, 0.6011, 0.1108], ["Ga", 0.3906, 0.9096, 0.6565], ["O", 0.3925, 0.2374, 0.2103], ["O", 0.2955, 0.8064, 0.572], ["Ga", 0.5146, 0.545, 0.0171], ["O", 0.85, 0.5156, 0.8756], ["Ga", 0.9493, 0.8627, 0.4702], ["O", 0.3632, 0.5615, 0.6646], ["Ga", 0.0804, 0.3264, 0.7842], ["Ga", 0.1889, 0.0447, 0.5158], ["Ga", 0.4093, 0.948, 0.9423], ["Ga", 0.42, 0.1718, 0.5574], ["O", 0.3522, 0.6438, 0.4327], ["O", 0.0002, 0.1214, 0.0228], ["O", 0.6189, 0.5499, 0.8943], ["O", 0.8405, 0.2513, 0.9405], ["O", 0.316, 0.3008, 0.5541], ["Ga", 0.4885, 0.5595, 0.777], ["Nb", 0.7943, 0.9927, 0.2454], ["O", 0.4747, 0.3968, 0.7501], ["Ga", 0.7477, 0.3807, 0.9032], ["Ga", 0.4076, 0.7416, 0.1697], ["O", 0.9102, 0.1108, 0.6476]]}, "structure_after_r2scan": {"lattice_angstrom": [[11.721, -0.395, 0.026], [-0.395, 11.783, 0.106], [0.026, 0.106, 11.325]], "sites_fractional": [["Ga", 0.8376, 0.5108, 0.1707], ["O", 0.489, 0.1043, 0.9112], ["Ga", 0.0046, 0.4101, 0.2958], ["O", 0.3475, 0.0324, 0.5605], ["O", 0.1441, 0.5823, 0.9435], ["O", 0.9684, 0.7207, 0.8801], ["O", 0.3955, 0.555, 0.9165], ["Ga", 0.6908, 0.732, 0.1526], ["O", 0.2384, 0.1469, 0.3859], ["Ga", 0.7594, 0.0692, 0.6933], ["O", 0.3552, 0.8364, 0.053], ["Nb", 0.6605, 0.2599, 0.4506], ["O", 0.5428, 0.68, 0.1065], ["O", 0.5512, 0.9801, 0.058], ["Ga", 0.2098, 0.1558, 0.9551], ["O", 0.1219, 0.9081, 0.4625], ["O", 0.5964, 0.2114, 0.113], ["O", 0.4349, 0.8918, 0.8033], ["O", 0.2286, 0.4371, 0.0786], ["O", 0.9315, 0.3677, 0.1583], ["O", 0.8778, 0.4878, 0.3313], ["O", 0.947, 0.9585, 0.8313], ["O", 0.6017, 0.2841, 0.8829], ["O", 0.1146, 0.1743, 0.8224], ["O", 0.7133, 0.4549, 0.0767], ["Ga", 0.21, 0.8845, 0.0713], ["Ga", 0.0379, 0.0556, 0.1401], ["O", 0.1671, 0.1673, 0.1141], ["Ga", 0.4194, 0.7884, 0.441], ["Ga", 0.2135, 0.3015, 0.4257], ["Ga", 0.6078, 0.2968, 0.6978], ["O", 0.0593, 0.3093, 0.4044], ["Ga", 0.7515, 0.6484, 0.8858], ["O", 0.9928, 0.3468, 0.6549], ["O", 0.7416, 0.0606, 0.8574], ["O", 0.1235, 0.6773, 0.6412], ["Ga", 0.8483, 0.4007, 0.618], ["Ga", 0.9523, 0.7642, 0.0399], ["O", 0.8575, 0.913, 0.3741], ["O", 0.8352, 0.2892, 0.4957], ["O", 0.9695, 0.8345, 0.6189], ["Ga", 0.3354, 0.378, 0.1672], ["Ga", 0.3339, 0.4026, 0.6727], ["O", 0.7627, 0.0535, 0.0826], ["Ga", 0.4451, 0.2457, 0.8569], ["O", 0.7444, 0.3773, 0.7361], ["O", 0.293, 0.6365, 0.1927], ["O", 0.1642, 0.5305, 0.4877], ["Ga", 0.2526, 0.4728, 0.9231], ["O", 0.5608, 0.6778, 0.692], ["Ga", 0.0316, 0.5999, 0.5284], ["O", 0.2114, 0.4091, 0.7772], ["O", 0.953, 0.5983, 0.0833], ["O", 0.2617, 0.008, 0.9681], ["Ga", 0.9119, 0.8168, 0.7673], ["Ga", 0.8669, 0.0188, 0.9591], ["Ga", 0.5522, 0.963, 0.2237], ["Ga", 0.6152, 0.355, 0.164], ["Ga", 0.9326, 0.2795, 0.0284], ["Ga", 0.974, 0.2277, 0.5401], ["O", 0.4706, 0.8215, 0.2911], ["O", 0.7608, 0.6336, 0.2488], ["Ga", 0.2458, 0.5554, 0.337], ["Ga", 0.827, 0.6191, 0.403], ["Ga", 0.0404, 0.0607, 0.728], ["O", 0.6688, 0.0651, 0.3113], ["O", 0.6712, 0.1692, 0.6184], ["O", 0.1597, 0.9696, 0.6904], ["O", 0.6182, 0.3737, 0.5428], ["O", 0.5204, 0.856, 0.5464], ["O", 0.109, 0.7618, 0.0889], ["O", 0.165, 0.9723, 0.1971], ["O", 0.7272, 0.705, 0.4928], ["O", 0.7801, 0.7378, 0.0172], ["O", 0.106, 0.5338, 0.2565], ["O", 0.4068, 0.0185, 0.2489], ["O", 0.5128, 0.1897, 0.4342], ["O", 0.2929, 0.406, 0.3243], ["O", 0.1071, 0.1562, 0.5747], ["Ga", 0.2659, 0.6376, 0.5768], ["O", 0.4856, 0.4349, 0.1317], ["Nb", 0.6403, 0.1293, 0.9881], ["Ga", 0.1362, 0.8329, 0.6183], ["Ga", 0.9878, 0.5516, 0.925], ["O", 0.6738, 0.3398, 0.3087], ["O", 0.9345, 0.0971, 0.2507], ["Nb", 0.6629, 0.7801, 0.614], ["Nb", 0.2856, 0.1036, 0.2325], ["O", 0.0081, 0.3823, 0.9176], ["O", 0.3168, 0.2753, 0.9316], ["O", 0.9371, 0.9194, 0.0815], ["O", 0.4662, 0.2018, 0.7008], ["O", 0.9731, 0.7009, 0.4155], ["O", 0.6861, 0.8702, 0.2153], ["O", 0.8852, 0.5437, 0.5604], ["O", 0.7665, 0.7454, 0.7567], ["O", 0.7282, 0.9266, 0.6341], ["Ga", 0.1474, 0.604, 0.1106], ["Ga", 0.4054, 0.9132, 0.6532], ["O", 0.37, 0.2323, 0.1862], ["O", 0.3028, 0.8053, 0.5763], ["Ga", 0.5175, 0.5488, 0.0216], ["O", 0.8386, 0.524, 0.8771], ["Ga", 0.9682, 0.8527, 0.4536], ["O", 0.3576, 0.5582, 0.6667], ["Ga", 0.0745, 0.3213, 0.7879], ["Ga", 0.1909, 0.0415, 0.5247], ["Ga", 0.422, 0.9574, 0.9473], ["Ga", 0.4126, 0.1786, 0.5539], ["O", 0.3497, 0.6469, 0.43], ["O", 0.9763, 0.1334, 0.0069], ["O", 0.6153, 0.5553, 0.8912], ["O", 0.7878, 0.2616, 0.9714], ["O", 0.312, 0.3016, 0.5534], ["Ga", 0.4866, 0.5626, 0.7747], ["Nb", 0.7977, 0.0026, 0.2518], ["O", 0.475, 0.4037, 0.7491], ["Ga", 0.7356, 0.3938, 0.9056], ["Ga", 0.411, 0.7406, 0.1636], ["O", 0.9098, 0.1122, 0.6523]]}, "run_times": ["r²SCAN and HSE06 on the channel's crystal in our DFT code (4 atoms): 11 s on 16 vCPUs (Intel Xeon).", "melt, quench and vibrations of the glass with PET-MAD, 6 runs (120 atoms): 2,551 to 3,313 s each on 4 vCPUs (AMD EPYC).", "r²SCAN relaxation of the glass in our DFT code, 6 runs (120 atoms): 232 to 789 s each on 16 vCPUs (AMD EPYC, Intel Xeon).", "levels of the glass in our DFT code, once with HSE06 and twice with dielectric-dependent PBE0, 6 runs (120 atoms): 422 to 808 s each on 16 vCPUs (AMD EPYC, Intel Xeon).", "melt and quench of the insulator on the channel with PET-MAD, 10 runs (302 atoms): 739 to 1,854 s each on 16 vCPUs (AMD EPYC, Intel Xeon).", "r²SCAN relaxation of the stack in our DFT code, 10 runs (392 atoms): 300 to 1,055 s each on 16 vCPUs (AMD EPYC, Intel Xeon)."]}